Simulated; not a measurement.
{"formula": "La3Zn4Si4", "space_group": "Immm", "property": "optical response and colour of a metal", "method": {"name": "r²SCAN", "program": "dft", "known_error": "In our tests on 21 metals, its reflectance near 633 nm missed the measured one by 4 percentage points in the median, but by 19 to 28 in copper, TiN and AuAl₂, and in an earlier test by 38 in VN."}, "notes": ["The spectrum is that of independent particles, without local fields or spin–orbit coupling. The free electrons' damping isn't calculated, but taken as 0.1 eV. The transitions between bands are smeared by 0.1 eV, and their lifetimes, which would smooth peaks and dips, are left out.", "A reflectance is a flat surface's at normal incidence, and the colour is that of its mirror reflection in daylight. They and ε are means over polarisations. The film is free-standing and has that mean ε, and the sunlight is AM1.5G. The sphere is far smaller than the wavelength, and a value for a range is a mean over photon energy. The dip is the lowest clear local minimum from 390 to 750 nm, and its place is only rough.", "r²SCAN misplaces the f levels of La, so the transitions from or to them are unreliable.", "The lowest plasmon is taken as the first energy at which ε₁ rises through zero with an ε₂ under 2, or under 5 if that zero is sharp. The strongest peak of energy loss can lie far higher. Over 8 eV ε₁ often grazes zero, so the plasmon can be many eV wide, and another zero could have counted. Its energy hasn't been tested against measurement."], "structure": {"cell": {"a": 4.226, "b": 4.336, "c": 24.64}, "sites": [["La", "2a", 0, 0, 0], ["La", "4j", 0.5, 0, 0.1469], ["Zn", "4i", 0, 0, 0.2495], ["Zn", "4j", 0.5, 0, 0.4047], ["Si", "4i", 0, 0, 0.4517], ["Si", "4j", 0.5, 0, 0.3067]], "relaxed_in": "r²SCAN", "starting_structure": "a calculated one from the Open Quantum Materials Database"}, "values": {"unscreened_plasma_energy_of_free_electrons_eV": 2.78, "least_unscreened_plasma_energy_over_polarisations_eV": 2.61, "polarisation_of_plasmon_and_onset": "along a", "lowest_plasmon_eV": 13.88, "interband_onset_eV": null, "reflectance_percent": {"450 nm": 51, "550 nm": 50, "633 nm": 48, "650 nm": 48}, "permittivity_at_633_nm": {"ε1": 8.1, "ε2": 19}, "dip_in_reflectance": {"wavelength_nm": 680, "reflectance_percent": 47}, "interband_ε2": {"0.5 eV": 28, "0.75 eV": 27, "1 eV": 27, "1.25 eV": 28, "1.5 eV": 23, "2 eV": 19, "3 eV": 17, "5 eV": 8.0}, "colour_CIELAB": {"L*": 76, "a*": 0, "b*": -1, "C*": 1}, "sunlight_absorbed_by_an_opaque_piece_percent": 48, "daylight_through_a_10_nm_film_percent": 22, "width_of_hyperbolic_range_eV": 0.0, "absorption_of_a_small_sphere_in_water_um2_per_um3": {"400 to 700 nm": 12, "700 to 1350 nm": 5.0}, "mean_interband_ε2_from_800_to_2500_nm": 27}, "ground_state": {"method": "r²SCAN", "program": "dft", "energy_above_hull_meV_per_atom": 5, "magnetic_order": "none"}, "notes_on_the_results": {"notes": ["The free electrons' plasma energy is 2.78 eV (3.1 along a, 2.6 along b and 2.6 along c). The plasmon is given for light polarised along a, where the crystal conducts best. That polarisation's ε₁ first rises through zero at 0.56 eV, but with an ε₂ of 26 that is too damped to count as a plasmon. The lowest zero that is sharp, or has little loss, is the plasmon at 13.88 eV.", "For light polarised along a, the ε₂ of the transitions between bands is already over 1 at 0.3 eV, the lowest energy that is looked at, so no onset is given. A clear window, in which it stays under 1 just above the plasmon, is looked for only where the plasmon lies under 5 eV.", "At 633 nm, depending on the polarisation, it reflects 46% along a, 47% along b and 51% along c, a contrast of 5 points.", "The absorption of a small sphere of it in water has no strong, clear peak between 0.5 and 5 eV, but rises to 67 μm² per μm³ by 5 eV. The sphere's plasmon needs ε₁ near −3.5 and a small ε₂.", "From 2.70 eV to 3.65 eV, ε₁ is negative for one polarisation and positive for another, and that is the widest of several such stretches. But to count as hyperbolic it has to be larger in size than ε₂ in both, and no such range is 0.05 eV wide. Within that stretch it comes nearest at 3.36 eV, where ε is −1.8 + 19i along a, 1.3 + 15i along b and −0.82 + 15i along c."]}, "run_times": {"this_property": ["r²SCAN single point with independent-particle optics (11 atoms, 280 k-points, 150 bands, k·p interpolation between the k-points): 2.0 min on 4 vCPUs (AMD EPYC)."]}}